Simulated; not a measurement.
{"formula": "Y2Pt9Sb", "space_group": "P4/mmm", "property": "relaxed structure and formation energy", "method": {"name": "r²SCAN", "program": "our DFT code", "known_error": "On alloys and other crystals with few anions or none in our tests, it missed measured formation enthalpies by 0.05 eV per atom and volumes by 1.5% on average. Its competing phases and elements may have used any of our builds. Put on one zero, their energies agreed within 0.13 meV per atom in nine of ten, but about one magnetic run in fifty ended in another state."}, "notes": ["A learned potential took the relaxation's first steps, and DFT finished it. No distortion of lower symmetry was looked for, except any that an order of spins or orbitals brings, so the crystal may be unstable against one.", "The values with spin–orbit coupling rest on a further run, with no atom moved. All the others leave it out. In our tests on six compounds, our DFT code and VASP differed by 0.01 eV per atom on average in the coupling's effect on the formation energy.", "The hull is built from a list of measured and predicted phases of these elements, in the same method. Most of those were relaxed by a learned potential and then loosely by DFT, which in a few left the potential's cell as it was.", "In our tests the cohesive energies of 22 transition metals missed by 0.4 eV per atom on average, and a compound carries its elements' errors in proportion.", "The states at the Fermi level are averaged over about 0.1 eV.", "A label such as Pt1 counts that element's sites, in the structure's order.", "The formation energy is relative to hcp Y (ferromagnetic in r²SCAN, unlike the real metal; the moments lower that metal by about 40 meV per Y atom), fcc Pt and rhombohedral Sb.", "Our list of phases has no other structure of this formula, so none was compared."], "values": {"formation_energy_eV_per_atom": -0.769, "energy_above_hull_meV_per_atom": 47, "cohesive_energy_eV_per_atom": 5.93, "band_gap_eV": 0.0, "states_at_fermi_level_per_eV_per_atom": 0.45, "unenhanced_sommerfeld_coefficient_mJ_per_K2_per_mol_of_atoms": 1.06, "density_g_per_cm3": 16.75, "volume_Å3_per_atom": 16.98, "magnetic_order": "none", "formation_energy_with_spin_orbit_eV_per_atom": -0.724, "band_gap_with_spin_orbit_eV": 0.0, "states_at_fermi_level_with_spin_orbit_per_eV_per_atom": 0.44, "dimensions_of_bonding": 3, "is_polar": false, "nearest_neighbours_Å": {"Pt–Pt": 2.84, "Pt–Sb": 2.84, "Y–Pt": 2.88}, "neighbours": {"Y": "12 Pt (4 at 2.88, 4 at 2.89 and 4 at 2.94 Å) [cuboctahedron]", "Pt1": "8 Pt at 2.84 Å and 4 Sb at 2.89 Å [cuboctahedron]", "Pt2": "4 Y at 2.88 Å and 8 Pt (4 at 2.89 and 4 at 2.92 Å) [cuboctahedron]", "Pt3": "4 Y at 2.89 Å and 8 Pt (4 at 2.89 and 4 at 2.92 Å) [cuboctahedron]", "Pt4": "8 Pt (2 at 2.84 and 6 at 2.89 Å), 2 Sb at 2.84 Å and 2 Y at 2.94 Å [cuboctahedron]", "Sb": "12 Pt (8 at 2.84 and 4 at 2.89 Å) [cuboctahedron]"}, "lowest_mixture_of_other_formulas": [{"formula": "YPt5Sb", "space_group": "P4/mmm", "share_of_atoms": 0.583, "formation_energy_eV_per_atom": -0.78, "structure_is_by_analogy": true}, {"formula": "YPt5", "space_group": "P6/mmm", "share_of_atoms": 0.25, "formation_energy_eV_per_atom": -0.741, "structure_is_by_analogy": true}, {"formula": "YPt3", "space_group": "Pm-3m", "share_of_atoms": 0.167, "formation_energy_eV_per_atom": -1.057, "structure_is_from": "the Materials Project"}], "energy_above_that_mixture_meV_per_atom": 47}, "structure": {"cell": {"a": 4.083, "c": 12.221}, "sites": [["Y", "2g", 0, 0, 0.3343], ["Pt", "1c", 0.5, 0.5, 0], ["Pt", "2e", 0, 0.5, 0.5], ["Pt", "2h", 0.5, 0.5, 0.3291], ["Pt", "4i", 0, 0.5, 0.1616], ["Sb", "1a", 0, 0, 0]], "relaxed_in": "r²SCAN", "before_relaxation": {"source": "a calculated one from the Alexandria database", "space_group": "P4/mmm", "cell": {"a": 4.114, "c": 12.322}, "sites": [["Y", "2g", 0, 0, 0.3349], ["Pt", "1c", 0.5, 0.5, 0], ["Pt", "2e", 0, 0.5, 0.5], ["Pt", "2h", 0.5, 0.5, 0.3295], ["Pt", "4i", 0, 0.5, 0.1623], ["Sb", "1a", 0, 0, 0]]}}, "notes_on_the_results": {"notes": ["The relaxed crystal is itself among the listed phases, one from Alexandria.", "No lower state came from starting with parallel spins."]}, "run_times": {"relaxation_and_ground_state": ["The learned potential PET-MAD, first guess at the structure, which DFT may not use (12 atoms): 14 s on 4 vCPUs (AMD EPYC).", "Our DFT code, r²SCAN single point, 5 runs (12 atoms): from 14 s (50 k-points, spin-polarised) to 39 s (432 k-points) on 4 vCPUs (Intel Xeon), summing to 2.2 min.", "Our DFT code, r²SCAN relaxation (12 atoms, 243 k-points, 5 steps): 9 s on 16 vCPUs (Intel Xeon).", "Our DFT code, r²SCAN single point with band energies (12 atoms, 256 k-points, bands at 130 k-points): 34 s on 16 vCPUs (Intel Xeon).", "Our DFT code, r²SCAN single point with density of states (12 atoms, 147 k-points, 1,176-point k-mesh for the density of states): 18 s on 16 vCPUs (Intel Xeon).", "Our DFT code, r²SCAN+SOC single point with density of states (12 atoms, 147 k-points, 1,176-point k-mesh for the density of states): 28 s on 16 vCPUs (AMD EPYC).", "Together these used 33 vCPU-minutes."]}}